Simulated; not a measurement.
{"series": "The hop of an interstitial N in crystals with a gap, at the charge -1", "what_changes": "the host", "about": "These values are gathered from the members' own records, and the series may have further members that aren't given here. A pair of members is compared in the methods that have both. The methods disagree on it if two put it in opposite orders, each by more than any stated margin, and it's otherwise too close to tell if one is within that margin. Signs are counted likewise. A percentage is null where the mean size is within the margin. Agreement between methods doesn't show that they're right.", "quantities": [{"quantity": "the migration volume, in Å³", "methods_and_checks": ["Plane-wave PAW DFT, from supercells' stresses, with each method on its own lattice. This kind missed its check against measurements. The main methods missed five measured migration volumes, all small, by 93% of their mean size on average. Only one was in a host with a gap, germanium, where r²SCAN has the right sign but over twice the size. No saddle's anisotropy was checked. A migration volume can depend on the supercell's size, mostly in oxides and Ge. In r²SCAN a larger supercell changed 13 of 77 migration volumes by over 10% and 0.5 Å³, with a median of 19% among those. Ten of them were among the 32 in oxides, and two among the five in Ge."], "members": [{"member": "4H-SiC", "HSE06": 1.2, "PBEsol": 1.2}, {"member": "SiGe ordered as zinc blende", "note": "The atom that moves most is Si.", "r²SCAN": -0.9, "HSE06": -1.1, "PBEsol": -0.8}, {"member": "anatase TiO2"}, {"member": "crystalline InGaZnO4 with Ga and Zn ordered"}, {"member": "fluorite-type CaF2", "r²SCAN": 5.1, "HSE06": 6.4, "PBEsol": 5.7}, {"member": "quartz-type GeO2"}, {"member": "rhombohedral LaAlO3"}, {"member": "rock-salt MgO"}, {"member": "rutile GeO2"}, {"member": "silicon", "r²SCAN": -8.3, "HSE06": -8.2, "PBEsol": -7.8}, {"member": "wurtzite BeO", "r²SCAN": 0.0}, {"member": "zinc-blende AlAs", "r²SCAN": -3.2, "HSE06": -3.5, "PBEsol": -4.0}, {"member": "zinc-blende BAs", "r²SCAN": 1.0, "HSE06": 1.0, "PBEsol": 0.9}, {"member": "zinc-blende GaAs", "r²SCAN": 3.1, "HSE06": 3.5, "PBEsol": 5.2}, {"member": "zinc-blende GaP", "r²SCAN": 0.6, "HSE06": 1.0}, {"member": "zinc-blende ZnS", "r²SCAN": 1.0, "HSE06": 0.8, "PBEsol": 0.5}, {"member": "θ-Al2O3"}]}]}